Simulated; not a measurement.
{"formula": "Sr2Pd6PTe", "space_group": "Pmmn", "property": "orbital make-up of the electronic states", "method": {"name": "r²SCAN, with Löwdin's projections of the states", "program": "our DFT code", "known_error": "In our tests on 61 crystals, our DFT code and VASP agreed within 0.05 eV on a centre and 1 point on a share nine times in ten, but another choice of orbitals often changes a share by 10 to 60% of itself, and typically moves a centre by 0.1 eV, or by 0.3 for an early metal's d and 0.7 for a metal's p."}, "notes": ["Our DFT code projects the states on free atoms' orbitals, made orthogonal by Löwdin's method, and our own script averages over energy, so counts and shares are approximate.", "A shell's centre is the mean energy of the middle 80% of its filled states, over all its element's atoms, and its marks are the means around their 10% and 90% points. Its count includes its share of the bonds, so a formally empty shell has one too.", "Energies are from the Fermi level, and states are counted down to −12 eV, or −17 for P 3p, Te 5s and Te 5p. A shell may have gaps between its marks, so its centre is a mean and needn't be a level. Weight in a distant band can pull a mark far out, and the centre too.", "Densities of states are of both spins, and are converged to about 5%, except beside narrow peaks and in dips. Those at the Fermi level are averaged over about 0.1 eV, so beside a steep edge they take in its tail.", "The rest of the states lies in shells that aren't named, such as most elements' outer s, or in no orbital, as between the atoms. Most metals' empty p shells aren't projected on, so their neighbours' counts and shares take in part of that weight.", "The empty d shell of Sr is projected on for the shares, and not for the counts.", "The d shell of Sr is wide enough to take in part of the neighbours' states, so its weight at the Fermi level can be too high.", "These states are calculated without spin–orbit coupling, which would split Te 5p."], "values": {"filled_shells": {"Pd 4d": {"electrons_per_atom": 9.4, "centre_eV": -3.0, "lower_mark_eV": -4.8, "upper_mark_eV": -1.7}, "P 3p": {"electrons_per_atom": 3.7, "centre_eV": -4.63, "lower_mark_eV": -6.6, "upper_mark_eV": -0.9}, "Te 5s": {"electrons_per_atom": 1.7, "centre_eV": -12.95, "lower_mark_eV": -13.1, "upper_mark_eV": -9.0}, "Te 5p": {"electrons_per_atom": 4.5, "centre_eV": -4.52, "lower_mark_eV": -6.5, "upper_mark_eV": -1.1}}, "states_at_the_fermi_level_per_eV_per_atom": 0.32, "mean_states_per_eV_per_atom_in_ranges_from_the_fermi_level": {"−1.5 to 0 eV": 0.43, "−0.3 to 0 eV": 0.3, "0 to 0.3 eV": 0.31, "0 to 1.5 eV": 0.33}, "shares_at_the_fermi_level_percent": {"Pd 4d": 40, "Sr 4d": 15, "Te 5p": 11, "P 3p": 10, "Te 5s": 1, "the rest": 23}, "states_at_the_fermi_level_per_eV_per_atom_of_its_element": {"Sr 4d": 0.24, "Pd 4d": 0.22, "P 3p": 0.32, "Te 5s": 0.023, "Te 5p": 0.35}}, "structure": {"origin_choice": 2, "cell": {"a": 5.713, "b": 8.993, "c": 8.171}, "sites": [["Sr", "4e", 0.25, 0.0113, 0.2292], ["Pd", "4e", 0.25, 0.0048, 0.6174], ["Pd", "4f", 0.0098, 0.25, 0.9526], ["Pd", "4f", 0.5062, 0.25, 0.5056], ["P", "2a", 0.25, 0.25, 0.726], ["Te", "2b", 0.25, 0.75, 0.7843]], "relaxed_in": "r²SCAN", "starting_structure": "a calculated one from the Alexandria database"}, "ground_state": {"method": "r²SCAN", "program": "our DFT code", "energy_above_hull_meV_per_atom": 96, "magnetic_order": "none"}, "notes_on_the_results": {"notes": ["Within 1.5 eV of the Fermi level the density of states, per eV and atom and averaged over about 0.1 eV, is highest (0.71) at the lower end of that range. Within 1.5 eV of the Fermi level it is lowest (0.20) at +0.45 eV."]}, "run_times": {"this_property": ["Our DFT code, r²SCAN single point with density of states, 2 runs (20 atoms, 120 k-points, 768-point k-mesh for the density of states): 2.2 to 2.3 min each on 16 vCPUs (Intel Xeon).", "Of these, the runs added for the analysis of the shells (methods run: r²SCAN) used 36 vCPU-minutes.", "Of these, the runs added for the analysis of the Fermi level (methods run: r²SCAN) used 36 vCPU-minutes.", "A calculation may also rest on runs that weren't added for it."]}}